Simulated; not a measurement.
{"formula": "Zn2As2O7", "space_group": "C2/c", "property": "electric field gradients and quadrupole couplings", "method": {"name": "r²SCAN", "program": "dft", "known_error": "In our tests on 74 crystals, 83 quadrupole couplings of various elements lay typically 10% from the measured ones, and within 25% four times in five, though small ones can be far off."}, "notes": ["The gradients are for atoms at rest. Vzz is the tensor's principal value of largest size. A coupling is the size of eQVzz/h, for the isotope's tabulated quadrupole moment Q (Stone, IAEA, INDC(NDS)-0833, 2021). A site's number counts its element's sites in the structure's order.", "The remaining notes are on the crystal's structure and ground state.", "The gap in r²SCAN is typically 20 to 30% too narrow, by our tests."], "structure": {"cell": {"a": 20.171, "b": 8.422, "c": 9.659, "beta": 100.04}, "sites": [["Zn", "8f", 0.0158, 0.1853, 0.0377], ["Zn", "8f", 0.164, 0.3152, 0.1651], ["Zn", "8f", 0.1845, 0.3136, 0.7078], ["As", "8f", 0.0684, 0.4832, 0.8679], ["As", "8f", 0.0984, 0.0017, 0.3135], ["As", "8f", 0.2408, 0.0186, 0.539], ["O", "4e", 0, 0.5942, 0.25], ["O", "8f", 0.0315, 0.0123, 0.8956], ["O", "8f", 0.0517, 0.3473, 0.4411], ["O", "8f", 0.0861, 0.3337, 0.984], ["O", "8f", 0.0925, 0.1597, 0.2056], ["O", "8f", 0.1159, 0.1611, 0.7331], ["O", "8f", 0.1306, 0.4986, 0.7728], ["O", "8f", 0.1603, 0.0617, 0.4535], ["O", "8f", 0.2071, 0.4916, 0.5785], ["O", "8f", 0.2372, 0.1544, 0.1243], ["O", "8f", 0.2443, 0.3263, 0.3517]], "relaxed_in": "r²SCAN", "starting_structure": "a measured one from the Crystallography Open Database"}, "values": {"sites": {"Zn1": {"Vzz_1e21_V_per_m2": 4.96, "asymmetry": 0.2, "isotope": "67Zn", "quadrupole_coupling_size_MHz": 14.6, "highest_NQR_line_MHz": 4.35}, "Zn2": {"Vzz_1e21_V_per_m2": 2.46, "asymmetry": 0.42, "isotope": "67Zn", "quadrupole_coupling_size_MHz": 7.25, "highest_NQR_line_MHz": 2.1}, "Zn3": {"Vzz_1e21_V_per_m2": 6.26, "asymmetry": 0.23, "isotope": "67Zn", "quadrupole_coupling_size_MHz": 18.5, "highest_NQR_line_MHz": 5.48}, "As1": {"Vzz_1e21_V_per_m2": 11.8, "asymmetry": 0.32, "Vzz_axis": "towards a neighbouring O", "isotope": "75As", "quadrupole_coupling_size_MHz": 88.5, "highest_NQR_line_MHz": 45.0}, "As2": {"Vzz_1e21_V_per_m2": 13.5, "asymmetry": 0.31, "Vzz_axis": "towards a neighbouring O", "isotope": "75As", "quadrupole_coupling_size_MHz": 101, "highest_NQR_line_MHz": 51.5}, "As3": {"Vzz_1e21_V_per_m2": 11.6, "asymmetry": 0.18, "Vzz_axis": "towards a neighbouring O", "isotope": "75As", "quadrupole_coupling_size_MHz": 87.0, "highest_NQR_line_MHz": 43.7}, "O1": {"Vzz_1e21_V_per_m2": 15.6, "asymmetry": 0.54, "isotope": "17O", "quadrupole_coupling_size_MHz": 9.65, "highest_NQR_line_MHz": 2.75}, "O2": {"Vzz_1e21_V_per_m2": 13.5, "asymmetry": 0.49, "isotope": "17O", "quadrupole_coupling_size_MHz": 8.33, "highest_NQR_line_MHz": 2.4}, "O3": {"Vzz_1e21_V_per_m2": 15.5, "asymmetry": 0.24, "isotope": "17O", "quadrupole_coupling_size_MHz": 9.6, "highest_NQR_line_MHz": 2.85}, "O4": {"Vzz_1e21_V_per_m2": 13.8, "asymmetry": 0.51, "isotope": "17O", "quadrupole_coupling_size_MHz": 8.52, "highest_NQR_line_MHz": 2.44}, "O5": {"Vzz_1e21_V_per_m2": 13.3, "asymmetry": 0.61, "isotope": "17O", "quadrupole_coupling_size_MHz": 8.25, "highest_NQR_line_MHz": 2.33}, "O6": {"Vzz_1e21_V_per_m2": 15.3, "asymmetry": 0.32, "isotope": "17O", "quadrupole_coupling_size_MHz": 9.47, "highest_NQR_line_MHz": 2.79}, "O7": {"Vzz_1e21_V_per_m2": 13.5, "asymmetry": 0.39, "isotope": "17O", "quadrupole_coupling_size_MHz": 8.35, "highest_NQR_line_MHz": 2.44}, "O8": {"Vzz_1e21_V_per_m2": 16.0, "asymmetry": 0.42, "isotope": "17O", "quadrupole_coupling_size_MHz": 9.89, "highest_NQR_line_MHz": 2.87}, "O9": {"Vzz_1e21_V_per_m2": 13.8, "asymmetry": 0.39, "isotope": "17O", "quadrupole_coupling_size_MHz": 8.56, "highest_NQR_line_MHz": 2.5}, "O10": {"Vzz_1e21_V_per_m2": 13.5, "asymmetry": 0.53, "isotope": "17O", "quadrupole_coupling_size_MHz": 8.37, "highest_NQR_line_MHz": 2.39}, "O11": {"Vzz_1e21_V_per_m2": 14.0, "asymmetry": 0.36, "isotope": "17O", "quadrupole_coupling_size_MHz": 8.65, "highest_NQR_line_MHz": 2.53}}}, "ground_state": {"method": "r²SCAN", "program": "dft", "energy_above_hull_meV_per_atom": 0, "magnetic_order": "none"}, "notes_on_the_results": {"notes": ["By Löwdin's projections, As1's p orbital along the axis of Vzz holds 0.65 electrons, and the two across it 0.65 each on average; As2's p orbital along the axis of Vzz holds 0.65 electrons, and the two across it 0.65 each on average; As3's p orbital along the axis of Vzz holds 0.65 electrons, and the two across it 0.66 each on average. These counts move charge from anions to cations, so they compare only between sites with like neighbours, and to about 0.03 electron. In our tests an imbalance of under 0.2 electron followed the gradient poorly."]}, "run_times": {"this_property": ["r²SCAN single point with electric field gradients (66 atoms, 50 k-points): 36 s on 16 vCPUs (AMD EPYC).", "r²SCAN single point (66 atoms, 50 k-points): 56 s on 16 vCPUs (AMD EPYC).", "Together these used 25 vCPU-minutes."]}}